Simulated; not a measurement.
{"series": "The ions of TaH2Fₙ, in the gas", "what_changes": "the number of F ligands, n", "about": "These values are gathered from the members' own records, and the series may have further members that aren't given here. A pair of members is compared in the methods that have both. The methods disagree on it if two put it in opposite orders, each by more than any stated margin, and it's otherwise too close to tell if one is within that margin. Signs are counted likewise. A percentage is null where the mean size is within the margin. Agreement between methods doesn't show that they're right.", "quantities": [{"quantity": "the vertical ionisation energy, in eV", "methods_and_checks": ["Single points in PySCF, in a triple-zeta basis with diffuse functions (quadruple zeta for CCSD(T)), on ωB97X-D3(BJ) structures, with a shared spin–orbit shift and, unless the value is vertical, zero-point energy. A member may never have been made. The check that follows covers only the members that are marked as within it. On 24 measured vertical ionisation energies of transition metals' compounds (d⁰ and d¹⁰ halides and oxides, metallocenes and two carbonyls), ωB97M-V is off by a mean of 0.22 eV (2.3%), which passes the limit of 5% that was set beforehand, as do its trends."], "members": [{"member": "TaH2", "note": "The doublet of TaH2 lies too close to its quartet to be sure of its spin.", "ωB97M-V": 7.46, "PBE0-D3(BJ)": 7.56, "r²SCAN-D4": 7.59, "B2GP-PLYP-D3(BJ)": 7.4, "CCSD(T)": 7.44}, {"member": "TaH2F", "ωB97M-V": 8.2, "PBE0-D3(BJ)": 8.26, "r²SCAN-D4": 8.24, "B2GP-PLYP-D3(BJ)": 8.14, "CCSD(T)": 8.16}, {"member": "TaH2F2", "ωB97M-V": 8.4, "PBE0-D3(BJ)": 8.4, "r²SCAN-D4": 8.35, "B2GP-PLYP-D3(BJ)": 8.32, "CCSD(T)": 8.33}, {"member": "TaH2F3", "ωB97M-V": 12.0, "PBE0-D3(BJ)": 11.76, "r²SCAN-D4": 11.55, "B2GP-PLYP-D3(BJ)": 11.89, "CCSD(T)": 11.94}], "agreement": {"margin": 0.05, "all methods": {"on_each_member's_sign": {"agree": 4, "disagree": 0}, "on_each_pair's_order": {"agree": 6, "disagree": 0}}, "PBE0-D3(BJ) against ωB97M-V": {"on_each_member's_sign": {"agree": 4, "disagree": 0}, "on_each_pair's_order": {"agree": 6, "disagree": 0}, "mean_difference": -0.02, "mean_absolute_difference_as_percent_of_the_mean_size": 1.1, "mean_absolute_difference_in_changes_between_members_as_percent_of_their_mean_size": 7.8}, "r²SCAN-D4 against ωB97M-V": {"on_each_member's_sign": {"agree": 4, "disagree": 0}, "on_each_pair's_order": {"agree": 6, "disagree": 0}, "mean_difference": -0.0825, "mean_absolute_difference_as_percent_of_the_mean_size": 1.9, "mean_absolute_difference_in_changes_between_members_as_percent_of_their_mean_size": 13.2}, "B2GP-PLYP-D3(BJ) against ωB97M-V": {"on_each_member's_sign": {"agree": 4, "disagree": 0}, "on_each_pair's_order": {"agree": 6, "disagree": 0}, "mean_difference": -0.0775, "mean_absolute_difference_as_percent_of_the_mean_size": 0.9, "mean_absolute_difference_in_changes_between_members_as_percent_of_their_mean_size": 1.2}, "CCSD(T) against ωB97M-V": {"on_each_member's_sign": {"agree": 4, "disagree": 0}, "on_each_pair's_order": {"agree": 6, "disagree": 0}, "mean_difference": -0.0475, "mean_absolute_difference_as_percent_of_the_mean_size": 0.5, "mean_absolute_difference_in_changes_between_members_as_percent_of_their_mean_size": 1.2}}}, {"quantity": "the adiabatic ionisation energy, in eV", "methods_and_checks": ["Single points in PySCF, in a triple-zeta basis with diffuse functions (quadruple zeta for CCSD(T)), on ωB97X-D3(BJ) structures, with a shared spin–orbit shift and, unless the value is vertical, zero-point energy. A member may never have been made. Each ion has the lowest form that any start reached. Other isomers weren't searched for, and may lie lower. The check that follows covers only the members that are marked as within it. On 23 measured adiabatic ionisation energies of transition metals' compounds (small oxides, carbonyls, Cp compounds and three monofluorides), ωB97M-V is off by a mean of 0.22 eV (2.9%), which passes the limit of 5% that was set beforehand, as do its trends."], "members": [{"member": "TaH2", "note": "The doublet of TaH2 lies too close to its quartet to be sure of its spin.", "ωB97M-V": 7.34, "PBE0-D3(BJ)": 7.46, "r²SCAN-D4": 7.48, "B2GP-PLYP-D3(BJ)": 7.3, "CCSD(T)": 7.35}, {"member": "TaH2F", "ωB97M-V": 7.89, "PBE0-D3(BJ)": 7.94, "r²SCAN-D4": 7.9, "B2GP-PLYP-D3(BJ)": 7.87, "CCSD(T)": 7.91}, {"member": "TaH2F2", "ωB97M-V": 8.08, "PBE0-D3(BJ)": 8.04, "r²SCAN-D4": 7.99, "B2GP-PLYP-D3(BJ)": 8.02, "CCSD(T)": 8.07}, {"member": "TaH2F3", "note": "TaH2F3⁺ has 1 new H–H contact at a bonding distance (0.76 Å). So this value isn't comparable with an intact ion's.", "ωB97M-V": 9.0, "PBE0-D3(BJ)": 8.97, "r²SCAN-D4": 8.94, "B2GP-PLYP-D3(BJ)": 8.95, "CCSD(T)": 9.0}], "agreement": {"margin": 0.05, "all methods": {"on_each_member's_sign": {"agree": 4, "disagree": 0}, "on_each_pair's_order": {"agree": 6, "disagree": 0}}, "PBE0-D3(BJ) against ωB97M-V": {"on_each_member's_sign": {"agree": 4, "disagree": 0}, "on_each_pair's_order": {"agree": 6, "disagree": 0}, "mean_difference": 0.025, "mean_absolute_difference_as_percent_of_the_mean_size": 0.7, "mean_absolute_difference_in_changes_between_members_as_percent_of_their_mean_size": 10.8}, "r²SCAN-D4 against ωB97M-V": {"on_each_member's_sign": {"agree": 4, "disagree": 0}, "on_each_pair's_order": {"agree": 6, "disagree": 0}, "mean_difference": 0.0, "mean_absolute_difference_as_percent_of_the_mean_size": 0.9, "mean_absolute_difference_in_changes_between_members_as_percent_of_their_mean_size": 14.7}, "B2GP-PLYP-D3(BJ) against ωB97M-V": {"on_each_member's_sign": {"agree": 4, "disagree": 0}, "on_each_pair's_order": {"agree": 6, "disagree": 0}, "mean_difference": -0.0425, "mean_absolute_difference_as_percent_of_the_mean_size": 0.5, "mean_absolute_difference_in_changes_between_members_as_percent_of_their_mean_size": 2.5}, "CCSD(T) against ωB97M-V": {"on_each_member's_sign": {"agree": 4, "disagree": 0}, "on_each_pair's_order": {"agree": 6, "disagree": 0}, "mean_difference": 0.005, "mean_absolute_difference_as_percent_of_the_mean_size": 0.1, "mean_absolute_difference_in_changes_between_members_as_percent_of_their_mean_size": 1.9}}}, {"quantity": "the adiabatic electron affinity, in eV", "methods_and_checks": ["Single points in PySCF, in a triple-zeta basis with diffuse functions (quadruple zeta for CCSD(T)), on ωB97X-D3(BJ) structures, with a shared spin–orbit shift and, unless the value is vertical, zero-point energy. A member may never have been made. Each ion has the lowest form that any start reached. Other isomers weren't searched for, and may lie lower. The check that follows covers only the members that are marked as within it. On 36 measured adiabatic electron affinities of transition metals' compounds (mostly oxides and carbonyls, with only two halides), ωB97M-V is off by a mean of 0.20 eV (9.8%), which passes the limit of 12% that was set beforehand, as do its trends."], "members": [{"member": "TaH2", "note": "The methods disagree on the spin of TaH2⁻: the quintet is lower in PBE0-D3(BJ) and r²SCAN-D4, by up to 0.20 eV. The relaxed TaH2⁻ is taken as the triplet in every method. In r²SCAN-D4 the vertical affinity is above the adiabatic one, by up to 0.13 eV in electronic energy, which a method's own lowest structures and states couldn't give. These are single points on ωB97X-D3(BJ)'s, so at least one of the two values is poor there. Its own record has more doubts.", "ωB97M-V": 0.91, "PBE0-D3(BJ)": 0.79, "r²SCAN-D4": 0.77, "B2GP-PLYP-D3(BJ)": 0.82, "CCSD(T)": 1.06}, {"member": "TaH2F", "note": "The doublet of TaH2F⁻ lies too close to its quartet to be sure of its spin.", "ωB97M-V": 0.64, "PBE0-D3(BJ)": 0.71, "r²SCAN-D4": 0.73, "B2GP-PLYP-D3(BJ)": 0.56, "CCSD(T)": 0.68}, {"member": "TaH2F2", "note": "The triplet of TaH2F2⁻ lies too close to its singlet to be sure of its spin.", "ωB97M-V": 0.7, "PBE0-D3(BJ)": 0.6, "r²SCAN-D4": 0.6, "B2GP-PLYP-D3(BJ)": 0.69, "CCSD(T)": 0.79}, {"member": "TaH2F3", "ωB97M-V": 1.37, "PBE0-D3(BJ)": 1.26, "r²SCAN-D4": 1.21, "B2GP-PLYP-D3(BJ)": 1.28, "CCSD(T)": 1.38}], "agreement": {"margin": 0.05, "all methods": {"on_each_member's_sign": {"agree": 4, "disagree": 0}, "on_each_pair's_order": {"agree": 4, "disagree": 1, "too_close_to_tell": 1}}, "PBE0-D3(BJ) against ωB97M-V": {"on_each_member's_sign": {"agree": 4, "disagree": 0}, "on_each_pair's_order": {"agree": 5, "disagree": 1}, "mean_difference": -0.065, "mean_absolute_difference_as_percent_of_the_mean_size": 11.0, "mean_absolute_difference_in_changes_between_members_as_percent_of_their_mean_size": 24.2}, "r²SCAN-D4 against ωB97M-V": {"on_each_member's_sign": {"agree": 4, "disagree": 0}, "on_each_pair's_order": {"agree": 4, "disagree": 1, "too_close_to_tell": 1}, "mean_difference": -0.0775, "mean_absolute_difference_as_percent_of_the_mean_size": 13.5, "mean_absolute_difference_in_changes_between_members_as_percent_of_their_mean_size": 32.9}, "B2GP-PLYP-D3(BJ) against ωB97M-V": {"on_each_member's_sign": {"agree": 4, "disagree": 0}, "on_each_pair's_order": {"agree": 6, "disagree": 0}, "mean_difference": -0.0675, "mean_absolute_difference_as_percent_of_the_mean_size": 7.5, "mean_absolute_difference_in_changes_between_members_as_percent_of_their_mean_size": 10.4}, "CCSD(T) against ωB97M-V": {"on_each_member's_sign": {"agree": 4, "disagree": 0}, "on_each_pair's_order": {"agree": 6, "disagree": 0}, "mean_difference": 0.0725, "mean_absolute_difference_as_percent_of_the_mean_size": 8.0, "mean_absolute_difference_in_changes_between_members_as_percent_of_their_mean_size": 19.6}}}, {"quantity": "the peak of the total cross section for ionisation by electrons, in Å²", "methods_and_checks": ["The binary-encounter-Bethe (BEB) model, on PySCF's Hartree–Fock orbitals with its threshold moved to DFT's ionisation energy, or on G₀W₀'s levels from ωB97X-D3(BJ). Both have core potentials beyond Ne. On 1 measured peak cross section of a transition metal's compound, BEB on Hartree–Fock's levels is off by 0.30 Å² (2.0%), but that is too few to judge."], "members": [{"member": "TaH2", "note": "The doublet of TaH2 lies too close to its quartet to be sure of its spin.", "BEB on Hartree–Fock's levels": 7.24, "BEB on G₀W₀'s levels": 7.98}, {"member": "TaH2F", "BEB on Hartree–Fock's levels": 6.72, "BEB on G₀W₀'s levels": 7.61}, {"member": "TaH2F2", "BEB on Hartree–Fock's levels": 6.86, "BEB on G₀W₀'s levels": 7.97}, {"member": "TaH2F3", "BEB on Hartree–Fock's levels": 7.07, "BEB on G₀W₀'s levels": 8.36}], "agreement": {"BEB on G₀W₀'s levels against BEB on Hartree–Fock's levels": {"on_each_member's_sign": {"agree": 4, "disagree": 0}, "on_each_pair's_order": {"agree": 5, "disagree": 1}, "mean_difference": 1.01, "mean_absolute_difference_as_percent_of_the_mean_size": 14.4, "mean_absolute_difference_in_changes_between_members_as_percent_of_their_mean_size": 105.6}}}, {"quantity": "the mean static electronic polarisability, in Å³", "methods_and_checks": ["ωB97M-V without its VV10 term, in PySCF, with all electrons in x2c-TZVPPall and diffuse functions. The polarisability is the electronic part alone, from the dipole in small static fields. The check that follows covers only the members that are marked as within it. On 16 measured polarisabilities (of hydrides, halides, three metallocenes and OsO4), ωB97M-V is off by a mean of 0.31 Å³ (3.6%), which passes the limit of 6% that was set beforehand, as do its trends."], "members": [{"member": "TaH2", "note": "The doublet of TaH2 lies too close to its quartet to be sure of its spin.", "ωB97M-V": 9.47}, {"member": "TaH2F", "ωB97M-V": 7.61}, {"member": "TaH2F2", "ωB97M-V": 6.43}, {"member": "TaH2F3", "ωB97M-V": 6.46}]}]}